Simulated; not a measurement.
{"formula": "Au8In3Ge2", "space_group": "C2/m", "property": "optical response and colour of a metal", "method": {"name": "r²SCAN", "program": "dft", "known_error": "In our tests on 21 metals, its reflectance near 633 nm missed the measured one by 4 percentage points in the median, but by 19 to 28 in copper, TiN and AuAl₂, and in an earlier test by 38 in VN."}, "notes": ["The spectrum is that of independent particles, without local fields or spin–orbit coupling. The free electrons' damping isn't calculated, but taken as 0.1 eV. The transitions between bands are smeared by 0.1 eV, and their lifetimes, which would smooth peaks and dips, are left out.", "A reflectance is a flat surface's at normal incidence, and the colour is that of its mirror reflection in daylight. They and ε are means over polarisations. The film is free-standing and has that mean ε, and the sunlight is AM1.5G. The sphere is far smaller than the wavelength, and a value for a range is a mean over photon energy.", "r²SCAN puts the filled d bands of Au too high, so any transitions from them begin too low, in a true metal by some tenths of an eV.", "The lowest plasmon is taken as the first energy at which ε₁ rises through zero with an ε₂ under 2, or under 5 if that zero is sharp. The strongest peak of energy loss can lie far higher. Over 8 eV ε₁ often grazes zero, so the plasmon can be many eV wide, and another zero could have counted. Its energy hasn't been tested against measurement."], "caution": "The crystal's structure or ground state is in some doubt; see the notes after the results.", "structure": {"cell": {"a": 9.871, "b": 9.211, "c": 5.978, "beta": 100.49}, "sites": [["Au", "4i", 0.137, 0, 0.6077], ["Au", "4i", 0.417, 0, 0.749], ["Au", "8j", 0.2007, 0.2259, 0.2165], ["In", "2a", 0, 0, 0], ["In", "4h", 0, 0.2675, 0.5], ["Ge", "4i", 0.3206, 0, 0.1271]], "relaxed_in": "r²SCAN", "starting_structure": "a calculated one from the Alexandria database"}, "values": {"unscreened_plasma_energy_of_free_electrons_eV": 4.92, "least_unscreened_plasma_energy_over_polarisations_eV": 4.68, "polarisation_of_plasmon_and_onset": "none, as they are those of the mean ε", "lowest_plasmon_eV": 10.82, "interband_onset_eV": null, "reflectance_percent": {"450 nm": 70, "550 nm": 72, "633 nm": 74, "650 nm": 74}, "permittivity_at_633_nm": {"ε1": -19, "ε2": 22}, "interband_ε2": {"0.5 eV": 130, "0.75 eV": 84, "1 eV": 57, "1.25 eV": 43, "1.5 eV": 33, "2 eV": 20, "3 eV": 8.1, "5 eV": 5.0}, "plasmonic_quality_−ε1/ε2_at_633_nm": 0.86, "colour_CIELAB": {"L*": 88, "a*": 0, "b*": 2, "C*": 2}, "sunlight_absorbed_by_an_opaque_piece_percent": 26, "daylight_through_a_10_nm_film_percent": 21, "width_of_hyperbolic_range_eV": 0.0, "absorption_of_a_small_sphere_in_water_um2_per_um3": {"400 to 700 nm": 15, "700 to 1350 nm": 2.9}, "mean_interband_ε2_from_800_to_2500_nm": 64}, "ground_state": {"method": "r²SCAN", "program": "dft", "energy_above_hull_meV_per_atom": 86, "magnetic_order": "none"}, "notes_on_the_results": {"notes": ["The free electrons' plasma energy is 4.92 eV (5.1 along b, 4.9 at 34° from a and 4.7 at 45° from c). With the transitions between bands, the lowest plasmon lies at 10.82 eV, where the mean ε₁ rises through zero and ε₂, with the free electrons' part, is 1.6.", "The mean ε₂ of the transitions between bands is already over 1 at 0.3 eV, the lowest energy that is looked at, so no onset is given. A clear window, in which it stays under 1 just above the plasmon, is looked for only where the plasmon lies under 5 eV.", "At 633 nm, depending on the polarisation, the reflectance runs from 72 to 77%, a contrast of 5 points.", "The absorption of a small sphere of it in water has no strong, clear peak between 0.5 and 5 eV, but rises to 99 μm² per μm³ by 5 eV. The sphere's plasmon needs ε₁ near −3.5 and a small ε₂.", "The remaining notes are on the crystal's structure and ground state.", "Started from a learned potential's guess instead, DFT relaxes the crystal into another form, with space group C2/m and 20.41 Å³ per atom, which is 8 meV per atom lower, and which the energy above the hull doesn't count."]}, "run_times": {"this_property": ["r²SCAN single point with independent-particle optics (13 atoms, 250 k-points, 188 bands, k·p interpolation between the k-points): 76 s on 16 vCPUs (Intel Xeon)."]}}